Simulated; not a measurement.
{"formula": "Zr2Rh5Ir", "space_group": "Pbam", "property": "Mössbauer parameters", "of": {"nucleus": "193Ir"}, "method": {"name": "r²SCAN", "program": "dft", "known_error": "These runs use's own PAW data, which differ from the ground state's."}, "notes": ["Spin–orbit coupling is left out, which can move the gradients at and beside Ir. In our tests it moved some heavy elements' by next to nothing, and Bi's in Bi₂Se₃ by over half."], "values": {"sites": {"Ir": {"isomer_shift_mm_per_s": 1.02, "quadrupole_splitting_mm_per_s": -1.37, "Vzz_1e21_V_per_m2": -8.88, "asymmetry": 0.03, "Vzz_axis": "at 45° to its shortest bond (to Rh)"}}}, "structure": {"cell": {"a": 5.564, "b": 11.128, "c": 3.934}, "sites": [["Zr", "4g", 0.2483, 0.1257, 0], ["Rh", "2b", 0, 0, 0.5], ["Rh", "4g", 0.2487, 0.3761, 0], ["Rh", "4h", 0.0015, 0.7488, 0.5], ["Ir", "2d", 0, 0.5, 0.5]], "relaxed_in": "r²SCAN", "starting_structure": "a guess, made by putting other elements into another crystal's structure, and relaxing or resizing it with learned potentials"}, "ground_state": {"method": "r²SCAN", "program": "dft", "energy_above_hull_meV_per_atom": 0, "magnetic_order": "none"}, "notes_on_the_results": {"notes": ["The parameters are for atoms at rest. Velocities are for the γ ray of 73 keV. The splitting has the sign of eQVzz, for the ground level's tabulated quadrupole moment Q of +751 mb (Stone, IAEA, INDC(NDS)-0833, 2021).", "By Löwdin's projections in the DFT code, Ir's d orbitals hold 7.94 electrons, and dxy + dx²−y² − (dxz + dyz)/2 − dz² is +0.07, with z along the axis of Vzz. These counts move charge from anions to cations, so they compare only between sites with like neighbours, and to about 0.03 electron. A positive imbalance makes Vzz more positive, but uneven p orbitals, which aren't counted, often outweigh it.", "The isomer shift is against Ir metal, from the density at the nucleus by a straight line that is fitted to the measured shifts of 7 sites. So few sites make the known error itself unsure, and five of them are complex ions, which we calculated in salts of our own choice."]}, "run_times": {"this_property": ["r²SCAN single point with electric field gradients (16 atoms, 704 k-points): 4.3 min on 4 vCPUs (Intel Xeon).", "r²SCAN single point with electric field gradients on a coarser k-mesh as a check (16 atoms, 378 k-points): 87 s on 4 vCPUs (Intel Xeon).", "r²SCAN single point (16 atoms, 378 k-points): 30 s on 16 vCPUs (AMD EPYC).", "Together these used 31 vCPU-minutes."]}}